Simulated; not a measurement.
{"formula": "BaAl4O7", "space_group": "Pnma", "property": "vacancy", "of": {"defect": "Ba vacancy", "charge": 0}, "method": {"name": "r²SCAN supercell, relaxed in a fixed cell", "program": "dft", "known_error": "In 25 pure metals the vacancy's energy was 0.3 eV from the measured one on average and up to 1.1 eV off, and five vacancies other than O's in compounds with a gap were 0.2 to 1.1 eV too low; no alloy or metallic compound was checked, and of magnetic compounds only two oxides, whose O vacancies were 0.3 and 0.9 eV too high."}, "notes": ["It is in a supercell of 96 atoms that repeats every 9.8 Å.", "In the compound the chemical potential of Ba is at most its element's, and wherever it is lower, the vacancy costs less by as much.", "Only the neutral defect was calculated, though in a crystal with a gap a charged one may cost less.", "The remaining notes are on the crystal's structure and ground state.", "The gap in r²SCAN is typically 20 to 30% too narrow, by our tests."], "caution": "Some of these results are doubtful; see the notes after them.", "structure": {"cell": {"a": 10.264, "b": 12.891, "c": 4.898}, "sites": [["Ba", "4c", 0.1664, 0.25, 0.2266], ["Al", "8d", 0.0922, 0.6319, 0.2937], ["Al", "8d", 0.1569, 0.0016, 0.7997], ["O", "4c", 0.3384, 0.25, 0.7082], ["O", "8d", 0.0693, 0.1162, 0.8024], ["O", "8d", 0.1097, 0.6134, 0.6454], ["O", "8d", 0.1899, 0.5312, 0.1453]], "relaxed_in": "r²SCAN", "starting_structure": "a calculated one from the Materials Project"}, "values": {"formation_energy_with_its_atom_put_in_its_element_eV": 11.09, "the_same_with_no_atom_moved_eV": 12.05, "element_as": "bcc Ba (space group Im-3m)", "change_of_net_moment_muB": 2.0}, "ground_state": {"method": "r²SCAN", "program": "dft", "energy_above_hull_meV_per_atom": 40, "magnetic_order": "none"}, "notes_on_the_results": {"notes": ["Relaxing moves the nearest atoms: 10 O by 0.07 to 0.40 Å outwards. The distances that shorten by 0.4 Å or more, to under 3.6 Å, are 2 Ba–O from 3.45 to 3.05 Å.", "The crystal's gap in r²SCAN is 5.06 eV, and the vacancy leaves 2.0 empty states about 0.2 eV above the valence band. Its filled levels lie up to about 0.1 eV above the valence band.", "Many real oxides, nitrides and halides trap a hole on one or two anions beside a cation's vacancy, and a functional without exact exchange tends to spread it. So such a vacancy's empty levels may lie much deeper in the gap, and nothing here shows that it is a shallow acceptor.", "A learned potential (PET-OMat) gave DFT its first guess, and found no other low minimum by pushing the atoms around this vacancy. From the undistorted crystal, DFT reached the same energy. Four further starting structures for DFT had a new bond between two of the vacancy's anions. Those gave no clearly lower form. Also relaxed: the same site from a starting structure with bonded anions, 1.26 eV higher (its largest move is O's 1.11 Å and its shortest new contact is O–O at 1.50 Å); the same site from a starting structure with bonded anions, 1.45 eV higher (its largest move is O's 0.86 Å and its shortest new contact is O–O at 1.53 Å).", "The remaining notes are on the crystal's structure and ground state.", "The crystal's relaxation began in space group Pmc2_1 with 48 atoms in the primitive cell, and ended within 0.03 Å of the higher symmetry of space group Pnma.", "Another structure of this formula, one built by analogy with a form of SrAl₄O₇, in space group C2/c, lies 24 meV per atom below the crystal."]}, "run_times": {"this_property": ["The learned potential PET-OMat, relaxations of a supercell with a vacancy (95 atoms, 1 defect position): 1.9 min on 16 vCPUs (AMD EPYC).", "r²SCAN relaxation in a fixed cell, 11 runs (4 k-points): from 20 s (96 atoms, 5 steps) to 79 s (95 atoms, spin-polarised, 7 steps) on 16 vCPUs (AMD EPYC), summing to 9.3 min.", "r²SCAN single point, 23 runs: from 18 s (48 atoms, 54 k-points) to 2.2 min (95 atoms, 3×3×3 k-mesh, spin-polarised) on 16 vCPUs (AMD EPYC), summing to 16 min.", "r²SCAN single point (48 atoms, 8 k-points): 18 s on 4 vCPUs (AMD EPYC).", "Together these used 7.3 vCPU-hours.", "Its runs, timed or not, include those on the perfect crystal, but not any shared ones behind its element's energy."]}}